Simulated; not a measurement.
{"material": "amorphous SiO₂/largely crystalline HfO₂ with an oxide layer of 50% La and 50% Zr", "family": "dipole layers between amorphous silica and largely crystalline hafnia", "design": {"dopant": "Zr", "codopant": "La", "share": 50}, "added_cations_1e14_per_cm2": {"La": 3.63, "Zr": 3.63}, "method": "Learned potentials made this structure. NEP89 quenched the two films, and PET-MAD relaxed them, and then, with every mass set to 25 u, melted the middle of the stack at 5000 K, held it at 3200 K for 4.5 ps, cooled it to 1400 K in 9 ps and then to 100 K, and relaxed it. r²SCAN at 500 eV (PAW, Γ point, dipole correction) then relaxed it for up to 12 steps, towards 0.12 eV/Å. Atoms tagged 0 stayed where the potentials put them, and those tagged 2 moved as one body. The undoped stacks' and crystalline oxides' values were calculated beforehand in the DFT code, with the same PAW files. A threshold shift is the vacuum step of a blank, which is the same stack with a layer of HfO₂, less this stack's.", "check_against_measurements": "This method missed its check: for six elements, differences between mean shifts were 0.32 V off, where 0.25 was allowed and predicting no change gives 0.44. That supports a large change's direction, and not its size. The other quantities are unchecked. No measured shift was compared for Zr.", "limits": "There is no silicon channel, gate metal or fixed charge, and the layer was put at the interface by hand. The potentials have no explicit long-range electrostatics. PET-MAD's energies favour large dipoles more than r²SCAN's do, so it probably exaggerates differences between layers. The slab's free faces can set its gap. The melt's height is fixed by an assumed volume for each oxide, which the added thickness mostly repeats.", "note": "This is one small glass. Its step scatters from glass to glass by 0.6 to 1.2 V, depending on the layer, so only the mean of many is a prediction. A state's shares are as the DFT code divides it among the atoms, and another division would give other shares.", "zero_of_the_shifts": "The blank only adds HfO₂ to HfO₂, which should shift nothing, yet its vacuum step lies 0.26 ± 0.05 V from that of the stack with no layer, for an unknown cause. So the zero of these shifts is unsure by about that much, and those from the blank were mostly more negative than the measured ones.", "threshold_shift_of_all_cells_V": {"mean": -0.437, "standard_error": 0.067, "cells": 128, "mean_from_the_stack_with_no_layer": -0.173}, "r2SCAN": {"vacuum_step_hafnia_less_silica_eV": -1.4, "slab_gap_eV": 4.224, "highest_filled_state_shares": {"O": 0.94, "Si": 0.0, "Hf": 0.05, "La": 0.0, "Zr": 0.0}, "lowest_empty_state_shares": {"O": 0.34, "Si": 0.01, "Hf": 0.08, "La": 0.07, "Zr": 0.51}, "threshold_shift_V": -0.377, "largest_force_left_eV_per_angstrom": 0.53, "dopants": {"La": {"effective_coordination_number": 5.8, "oxygen_bond_angstrom": 2.491, "share_of_its_oxygens_on_Si": 0.38, "share_of_its_oxygens_on_Hf": 0.67}, "Zr": {"effective_coordination_number": 4.71, "oxygen_bond_angstrom": 2.059, "share_of_its_oxygens_on_Si": 0.5, "share_of_its_oxygens_on_Hf": 0.44}}, "Si_O_Si_bridges": 41, "oxygens_on_one_Si": 14, "O_O_bonds": 0}, "structure_from_the_learned_potentials": {"cell_angstrom": [10.5, 10.5, 30.0], "elements": "O O Si O Si Si Si O O O O Si O O O O O O O Si O Si O Si O Si Si O O Si O Si O O O O O Si O O Si O Si Si O O Si O O O O Si Si O O O Si O Si O O O O O O O O Si O Si Si O O O O O Hf O O Hf Hf Hf O O Hf O O O O O Hf O O Hf Hf Hf Hf O O O O O Hf O Hf O O O Hf O O O O O O O Hf Hf Hf Hf Hf O Hf Hf O O O O O O Hf O O Hf O O O Hf O O Hf O O O O La O O O O Zr Zr O La O O Zr O O O La O O O La Zr", "tags": "1010111001001001011010101001001001000011101110100000010011100111011000101121211111112112222112121211112112212112222211111121211111112111122111111111111111111111111111", "positions_angstrom": [[3.491, 1.284, 10.156], [4.858, 1.587, 7.786], [4.961, 6.826, 9.676], [4.294, 5.002, 6.864], [1.275, 9.6, 13.011], [3.195, 0.628, 11.585], [10.202, 7.174, 11.791], [9.667, 4.363, 6.269], [8.791, 8.791, 8.412], [1.734, 10.458, 11.702], [9.619, 6.216, 7.932], [8.195, 3.984, 6.89], [4.712, 3.552, 11.992], [8.882, 0.385, 5.318], [7.023, 5.058, 6.534], [0.148, 10.301, 13.956], [2.601, 3.229, 6.053], [4.32, 9.952, 11.892], [9.166, 0.349, 9.953], [2.325, 1.642, 6.154], [0.041, 5.613, 12.224], [7.65, 1.052, 6.163], [0.775, 8.149, 12.504], [9.894, 7.629, 8.669], [4.219, 5.812, 10.661], [5.708, 5.776, 7.121], [1.197, 8.036, 6.393], [8.546, 0.708, 12.52], [0.794, 8.129, 7.99], [0.125, 5.529, 6.838], [5.657, 8.026, 10.53], [8.999, 10.402, 8.418], [2.305, 1.253, 7.757], [2.196, 4.295, 11.33], [0.942, 1.291, 5.411], [7.701, 0.554, 7.715], [5.988, 5.991, 8.709], [3.509, 1.893, 8.664], [6.69, 10.465, 10.769], [3.505, 5.597, 13.225], [0.637, 4.147, 11.704], [0.524, 9.231, 5.54], [5.824, 9.308, 11.488], [3.667, 4.838, 11.817], [8.75, 7.457, 12.411], [8.339, 3.732, 8.486], [3.097, 6.683, 17.18], [3.242, 3.494, 8.673], [4.696, 9.592, 7.23], [5.389, 7.23, 6.46], [7.774, 2.646, 6.111], [4.857, 0.524, 6.528], [4.173, 8.086, 7.137], [8.058, 4.97, 11.028], [3.883, 7.493, 8.631], [3.593, 0.827, 5.545], [8.573, 3.759, 10.115], [0.481, 3.132, 12.97], [4.646, 2.522, 13.262], [1.544, 5.079, 7.498], [6.196, 0.616, 5.63], [10.194, 8.561, 16.042], [8.18, 3.471, 13.796], [10.223, 7.38, 10.213], [0.556, 6.672, 5.772], [8.78, 6.414, 14.83], [4.553, 7.154, 17.807], [10.387, 0.167, 5.898], [2.803, 8.039, 6.277], [2.924, 4.26, 7.268], [8.027, 0.87, 10.994], [10.269, 0.291, 7.508], [5.014, 2.756, 21.269], [8.417, 1.076, 21.847], [6.017, 4.535, 22.859], [7.556, 9.827, 20.185], [1.742, 6.281, 23.836], [8.419, 4.579, 21.857], [1.492, 1.101, 16.125], [1.563, 6.091, 20.098], [6.436, 5.825, 17.991], [3.29, 0.767, 17.835], [10.246, 8.824, 19.988], [8.37, 7.964, 21.837], [9.427, 1.033, 23.613], [9.75, 2.877, 18.981], [1.842, 9.868, 18.121], [6.015, 1.035, 22.866], [8.213, 2.782, 23.96], [3.072, 8.033, 23.797], [6.905, 6.287, 22.24], [1.972, 6.025, 18.152], [6.296, 5.863, 13.28], [1.742, 9.779, 23.839], [3.932, 8.033, 21.914], [6.905, 2.784, 22.241], [1.497, 2.772, 20.125], [8.211, 6.277, 23.956], [6.499, 9.915, 15.639], [5.511, 4.385, 18.922], [0.397, 4.44, 20.605], [2.481, 9.905, 21.941], [9.429, 4.533, 23.6], [4.973, 7.853, 15.139], [10.393, 1.995, 17.173], [3.068, 1.031, 23.786], [10.49, 2.775, 22.897], [9.03, 1.679, 15.639], [6.905, 9.785, 22.244], [1.828, 2.457, 18.155], [2.486, 6.211, 22.01], [8.21, 9.779, 23.966], [10.49, 6.28, 22.9], [10.489, 9.779, 22.909], [6.014, 8.035, 22.867], [0.702, 4.528, 24.673], [3.973, 4.568, 21.926], [4.002, 0.998, 21.968], [5.515, 2.49, 19.162], [8.97, 4.619, 19.836], [4.918, 5.878, 14.662], [7.4, 6.233, 20.145], [9.427, 8.033, 23.609], [8.479, 8.013, 19.749], [3.07, 4.535, 23.785], [2.546, 7.964, 20.272], [3.383, 1.313, 19.895], [4.944, 9.758, 21.412], [3.296, 1.641, 12.862], [4.924, 6.316, 21.404], [1.418, 9.514, 15.951], [7.213, 7.864, 17.978], [0.702, 1.033, 24.682], [8.586, 1.132, 19.625], [8.26, 4.993, 17.909], [9.982, 6.393, 19.334], [3.412, 5.498, 16.116], [1.741, 2.78, 23.834], [0.701, 8.027, 24.681], [4.98, 10.31, 18.487], [1.389, 9.746, 20.082], [2.894, 4.49, 20.169], [7.394, 2.855, 20.269], [2.539, 2.702, 21.986], [2.286, 7.787, 16.368], [8.493, 8.792, 14.432], [9.57, 0.432, 18.09], [4.579, 3.477, 14.583], [5.631, 1.335, 13.802], [6.157, 5.107, 16.151], [5.575, 8.991, 17.204], [8.127, 5.43, 13.065], [0.319, 3.863, 16.264], [10.09, 6.104, 16.658], [4.504, 2.357, 17.306], [3.878, 10.146, 16.159], [4.805, 9.736, 14.31], [6.314, 9.012, 12.994], [2.524, 9.422, 14.059], [10.205, 3.634, 10.462], [6.654, 2.533, 15.87], [0.523, 1.048, 20.454], [7.08, 1.714, 18.144], [7.789, 2.422, 10.655], [2.553, 3.4, 15.928], [9.513, 1.995, 13.734]]}, "structure_after_r2SCAN": {"cell_angstrom": [10.5, 10.5, 30.0], "elements": "O O Si O Si Si Si O O O O Si O O O O O O O Si O Si O Si O Si Si O O Si O Si O O O O O Si O O Si O Si Si O O Si O O O O Si Si O O O Si O Si O O O O O O O O Si O Si Si O O O O O Hf O O Hf Hf Hf O O Hf O O O O O Hf O O Hf Hf Hf Hf O O O O O Hf O Hf O O O Hf O O O O O O O Hf Hf Hf Hf Hf O Hf Hf O O O O O O Hf O O Hf O O O Hf O O Hf O O O O La O O O O Zr Zr O La O O Zr O O O La O O O La Zr", "tags": "1010111001001001011010101001001001000011101110100000010011100111011000101121211111112112222112121211112112212112222211111121211111112111122111111111111111111111111111", "positions_angstrom": [[3.465, 1.24, 10.123], [4.858, 1.587, 7.786], [4.947, 6.815, 9.669], [4.294, 5.002, 6.864], [1.274, 9.396, 12.854], [3.111, 0.526, 11.501], [10.203, 7.089, 11.764], [9.667, 4.363, 6.269], [8.791, 8.791, 8.412], [1.659, 10.328, 11.572], [9.619, 6.216, 7.932], [8.195, 3.984, 6.89], [4.575, 3.486, 11.769], [8.882, 0.385, 5.318], [7.023, 5.058, 6.534], [0.106, 9.874, 13.852], [2.601, 3.229, 6.053], [4.273, 9.885, 11.784], [9.16, 0.394, 9.94], [2.325, 1.642, 6.154], [-0.049, 5.53, 12.209], [7.65, 1.052, 6.163], [0.932, 7.933, 12.327], [9.894, 7.629, 8.669], [4.133, 5.845, 10.639], [5.708, 5.776, 7.121], [1.197, 8.036, 6.393], [8.618, 0.844, 12.491], [0.794, 8.129, 7.99], [0.125, 5.529, 6.838], [5.691, 8.0, 10.498], [8.999, 10.402, 8.418], [2.305, 1.253, 7.757], [2.062, 4.249, 11.085], [0.942, 1.291, 5.411], [7.701, 0.554, 7.715], [5.988, 5.991, 8.709], [3.509, 1.893, 8.664], [6.722, 10.442, 10.797], [3.192, 5.355, 13.114], [0.581, 4.102, 11.678], [0.524, 9.231, 5.54], [5.808, 9.292, 11.45], [3.517, 4.762, 11.651], [8.79, 7.5, 12.402], [8.339, 3.732, 8.486], [2.707, 6.49, 16.903], [3.242, 3.494, 8.673], [4.696, 9.592, 7.23], [5.389, 7.23, 6.46], [7.774, 2.646, 6.111], [4.857, 0.524, 6.528], [4.173, 8.086, 7.137], [7.938, 5.018, 10.927], [3.883, 7.493, 8.631], [3.593, 0.827, 5.545], [8.47, 3.748, 10.108], [0.581, 3.136, 13.0], [4.564, 2.45, 13.031], [1.544, 5.079, 7.498], [6.196, 0.616, 5.63], [9.918, 8.412, 16.018], [7.961, 3.689, 13.685], [10.166, 7.304, 10.192], [0.556, 6.672, 5.772], [8.312, 6.515, 14.743], [4.115, 7.06, 17.579], [10.387, 0.167, 5.898], [2.803, 8.039, 6.277], [2.924, 4.26, 7.268], [8.021, 0.908, 10.986], [10.269, 0.291, 7.508], [4.482, 2.54, 20.887], [7.863, 0.893, 21.592], [5.461, 4.365, 22.577], [7.059, 9.694, 19.903], [1.186, 6.111, 23.554], [7.863, 4.429, 21.587], [1.217, 0.972, 15.895], [1.062, 5.964, 19.812], [5.991, 5.751, 17.764], [2.793, 0.771, 17.598], [9.774, 8.749, 19.731], [7.816, 7.813, 21.568], [8.872, 0.862, 23.331], [9.334, 2.757, 18.691], [1.448, 9.698, 17.84], [5.46, 0.864, 22.584], [7.658, 2.612, 23.678], [2.516, 7.863, 23.515], [6.349, 6.117, 21.958], [1.489, 5.981, 17.861], [5.956, 5.869, 13.066], [1.187, 9.608, 23.557], [3.391, 7.856, 21.652], [6.35, 2.613, 21.959], [0.934, 2.631, 19.862], [7.656, 6.107, 23.674], [6.115, 9.908, 15.644], [5.127, 4.241, 18.627], [-0.131, 4.321, 20.379], [1.938, 9.716, 21.689], [8.873, 4.363, 23.319], [4.714, 7.74, 14.941], [10.033, 1.822, 16.927], [2.512, 0.86, 23.505], [9.935, 2.604, 22.615], [8.67, 1.446, 15.358], [6.35, 9.614, 21.962], [1.35, 2.39, 17.898], [1.954, 6.047, 21.732], [7.655, 9.608, 23.684], [9.934, 6.11, 22.618], [9.934, 9.608, 22.627], [5.459, 7.864, 22.586], [0.147, 4.358, 24.391], [3.416, 4.387, 21.633], [3.432, 0.816, 21.674], [5.181, 2.328, 18.815], [8.472, 4.468, 19.58], [4.62, 5.798, 14.497], [6.908, 6.083, 19.872], [8.872, 7.863, 23.327], [8.03, 7.889, 19.508], [2.514, 4.364, 23.503], [2.037, 7.822, 19.999], [2.547, 0.985, 19.699], [4.396, 9.581, 21.132], [3.18, 1.566, 12.765], [4.383, 6.14, 21.115], [1.184, 9.32, 15.759], [6.777, 7.777, 17.79], [0.146, 0.863, 24.4], [8.224, 0.953, 19.399], [7.832, 4.876, 17.653], [9.508, 6.272, 19.092], [3.072, 5.229, 15.942], [1.186, 2.61, 23.552], [0.145, 7.857, 24.399], [4.595, 10.504, 18.398], [0.956, 9.653, 19.79], [2.356, 4.342, 19.87], [6.974, 2.675, 20.019], [2.011, 2.565, 21.712], [1.978, 7.524, 15.926], [8.302, 8.958, 14.435], [9.174, 0.277, 17.815], [4.4, 3.377, 14.356], [5.6, 1.32, 13.546], [5.829, 5.022, 15.925], [5.151, 9.05, 17.202], [7.824, 5.624, 12.914], [-0.166, 3.531, 15.693], [9.654, 6.055, 16.465], [4.082, 2.251, 17.013], [3.511, 9.925, 16.112], [4.616, 9.583, 14.218], [6.23, 8.966, 12.974], [2.519, 9.356, 13.882], [10.049, 3.53, 10.563], [6.312, 2.49, 15.675], [-0.108, 0.914, 20.205], [6.769, 1.654, 17.824], [7.65, 2.429, 10.606], [2.127, 3.235, 15.193], [9.304, 2.332, 13.73]]}, "run_times": ["melt and quench of 2 cells with the learned potential PET-MAD, 64 runs (166 atoms): 2,901 to 5,282 s each on 4 vCPUs (AMD EPYC, Intel Xeon).", "r²SCAN relaxation, 128 runs (166 atoms): 140 to 1,942 s each on 16 vCPUs (AMD EPYC, Intel Xeon).", "HSE06 single point, 4 runs (166 atoms): 425 to 568 s each on 16 vCPUs (AMD EPYC)."]}